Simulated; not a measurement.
{"material": "monolayer MoSSe (S side down) on graphite", "family": "contacts to monolayer semiconductors", "design": {"channel": "S-down-MoSSe", "contact": "graphite", "face": null}, "system": "monolayer MoSSe (S side down) on graphite", "channel": "MoSSe (S side down)", "contact": "graphite", "contact_structure": "Bernal", "contact_face": "(0001)", "method": "One unstrained sheet on a slab of the contact, relaxed in r²SCAN+rVV10 by our DFT code, with 0.1 eV of Gaussian smearing, from a structure that the learned potential PET-MAD had chosen and relaxed. The free sheet's HSE06 band edges, with spin–orbit shifts from r²SCAN in VASP, are placed by the electrostatic potential at the sheet's innermost atoms. The values are the cells' weighted mean.", "check_against_measurements": {"summary": "Against published spectra of 18 monolayers on clean conductors (such as those of Bruix et al.), hole barriers were 0.20 eV off (root mean square, and 0.64 at worst), and the change from one channel to another 0.13 eV off, while three monolayer transistors' electron barriers (Xing et al. and Liu et al.) were 0.16 to 0.63 eV under the calculated ones. The change from one contact to another is much less sure: in those spectra it was 0.23 eV off, no better than predicting no change (0.20), and in devices, mostly of thicker flakes that were calculated as one sheet, it was 0.34 eV off against 0.42, a gain that rests on one laboratory's series, with only 5 of 14 large calculated changes measured at half their size or more. One more measured contact gave no result, as its relaxation didn't settle. A later comparison, with one spectrum each of MoSSe, WSSe, PtTe₂, phosphorene, arsenene and PbI₂ (such as that of Sakano et al.), was worse: their hole barriers were 0.38 eV off (0.73 for phosphorene), and a change of channel 0.41 eV, against 0.73 for predicting none. Beyond those, only the dichalcogenides of Mo and W, PtSe₂, InSe and GaSe were compared. The other properties, the metallic compounds and most of the other contacts weren't.", "properties": {"electron barrier": {"bar": "missed, with an error of 0.23 eV in a change of contact in spectra, against 0.20 for predicting no change, though it met the bar in devices and, over all the spectra, for a change of channel", "least_change_taken_as_resolved": "0.45 eV"}, "hole barrier": {"bar": "missed, with an error of 0.23 eV in a change of contact in spectra, against 0.20 for predicting no change, though it met the bar in devices and, over all the spectra, for a change of channel", "least_change_taken_as_resolved": "0.45 eV"}}, "failed": {"a barrier's change between two contacts, against spectra": "an error in a change of 0.23 eV, against a bar of 0.40 and 0.20 for predicting no change, though it beat that against devices"}}, "limits": "This is an ideal, clean and static contact to an undoped sheet, unlike a metal that is evaporated straight onto one. The free sheet's edges are moved rigidly, which leaves out the contact's screening of the gap and the mixing of their states. Barriers read from transistors can be far lower. Only pure Fe, Co and Ni have spin, and no charge density wave is looked for, though a contact's free top layer can relax into one. The sheet can shift one thin slab's work function by up to about 0.3 eV.", "notes": ["its edges are moved with the potential at its middle, so once carriers enter a band that lies on one side, the barriers can be off by about 0.3 eV"], "definitions": "The electron barrier is the sheet's conduction edge less the Fermi level, and the hole barrier the Fermi level less its valence edge. The spacing is between the two facing planes of atoms. The work of separation parts the two without letting either relax.", "free_sheet": {"structure": "Janus 2H", "lattice_A": [3.237, 3.237], "ionisation_energy_eV": 6.376, "electron_affinity_eV": 4.429}, "values": {"electron_barrier_eV": 0.198, "hole_barrier_eV": 1.749, "work_function_of_slab_underside_eV": 4.26, "vacuum_level_change_on_adding_sheet_eV": -0.371, "rigid_work_of_separation_J_per_m2": 0.325, "spacing_between_outer_planes_A": 3.494}, "cells": [{"contact_thickness": "3 layers", "contact_strains": [-0.0034, -0.0034], "area_A2": 36.29, "weight": 1, "values": {"electron_barrier_eV": 0.198, "hole_barrier_eV": 1.749, "work_function_of_slab_underside_eV": 4.26, "vacuum_level_change_on_adding_sheet_eV": -0.371, "rigid_work_of_separation_J_per_m2": 0.325, "spacing_between_outer_planes_A": 3.494}, "largest_force_eV_per_A": 0.024, "structure_from_learned_potential": {"cell_A": [[6.473, 0.0, 0.0], [-3.237, 5.606, 0.0], [0.0, 0.0, 27.921]], "symbols": ["Mo", "S", "Se", "Mo", "S", "Se", "Mo", "S", "Se", "Mo", "S", "Se", "C", "C", "C", "C", "C", "C", "C", "C", "C", "C", "C", "C", "C", "C", "C", "C", "C", "C", "C", "C", "C", "C", "C", "C", "C", "C", "C", "C", "C", "C", "C", "C", "C", "C", "C", "C", "C", "C", "C", "C", "C", "C"], "positions_A": [[1.712, 4.046, 19.24], [1.715, 5.914, 17.707], [1.713, 5.913, 20.921], [0.096, 6.848, 19.24], [0.095, 8.717, 17.713], [0.094, 8.717, 20.92], [4.948, 4.045, 19.242], [4.949, 5.916, 17.713], [4.949, 5.915, 20.92], [3.329, 6.848, 19.241], [3.33, 8.717, 17.712], [3.33, 8.717, 20.92], [0.062, 0.031, 14.258], [2.374, 0.832, 14.251], [0.525, 2.433, 14.251], [-1.325, 4.035, 14.251], [4.686, 1.633, 14.258], [2.836, 3.234, 14.249], [0.987, 4.836, 14.253], [2.374, 4.569, 14.254], [-1.787, 5.37, 14.25], [-0.4, 1.365, 14.259], [4.224, 2.967, 14.252], [3.761, 0.565, 14.255], [1.912, 2.166, 14.252], [0.062, 3.768, 14.247], [0.0, 0.0, 10.682], [2.312, 0.801, 10.682], [0.462, 2.403, 10.682], [-1.387, 4.004, 10.682], [4.624, 1.602, 10.682], [2.774, 3.204, 10.682], [0.925, 4.805, 10.682], [5.086, 0.267, 10.682], [0.925, 1.068, 10.682], [-0.925, 2.67, 10.682], [3.699, 4.271, 10.682], [3.237, 1.869, 10.682], [1.387, 3.47, 10.682], [-0.462, 5.072, 10.682], [0.0, 0.0, 7.0], [2.312, 0.801, 7.0], [0.462, 2.403, 7.0], [-1.387, 4.004, 7.0], [4.624, 1.602, 7.0], [2.774, 3.204, 7.0], [0.925, 4.805, 7.0], [2.312, 4.538, 7.0], [-1.85, 5.339, 7.0], [-0.462, 1.335, 7.0], [4.161, 2.936, 7.0], [3.699, 0.534, 7.0], [1.85, 2.136, 7.0], [0.0, 3.737, 7.0]]}, "structure_after_dft": {"cell_A": [[6.473, 0.0, 0.0], [-3.237, 5.606, 0.0], [0.0, 0.0, 27.921]], "symbols": ["Mo", "S", "Se", "Mo", "S", "Se", "Mo", "S", "Se", "Mo", "S", "Se", "C", "C", "C", "C", "C", "C", "C", "C", "C", "C", "C", "C", "C", "C", "C", "C", "C", "C", "C", "C", "C", "C", "C", "C", "C", "C", "C", "C", "C", "C", "C", "C", "C", "C", "C", "C", "C", "C", "C", "C", "C", "C"], "positions_A": [[1.714, 4.046, 19.195], [1.715, 5.915, 17.671], [1.715, 5.915, 20.884], [0.096, 6.85, 19.195], [0.097, 8.719, 17.673], [0.096, 8.718, 20.887], [4.951, 4.047, 19.196], [4.951, 5.915, 17.672], [4.951, 5.916, 20.887], [3.334, 6.85, 19.195], [3.332, 8.718, 17.672], [3.333, 8.719, 20.887], [0.062, 0.031, 14.182], [2.373, 0.832, 14.175], [0.524, 2.434, 14.176], [-1.326, 4.035, 14.176], [4.685, 1.633, 14.182], [2.835, 3.234, 14.176], [0.986, 4.836, 14.18], [2.373, 4.569, 14.181], [-1.788, 5.37, 14.176], [-0.401, 1.366, 14.183], [4.223, 2.967, 14.177], [3.76, 0.565, 14.181], [1.911, 2.166, 14.175], [0.062, 3.768, 14.176], [0.0, 0.0, 10.666], [2.312, 0.801, 10.666], [0.462, 2.403, 10.666], [-1.387, 4.004, 10.666], [4.624, 1.602, 10.666], [2.774, 3.204, 10.666], [0.925, 4.805, 10.666], [5.086, 0.267, 10.666], [0.925, 1.068, 10.666], [-0.925, 2.67, 10.666], [3.699, 4.271, 10.666], [3.237, 1.869, 10.666], [1.387, 3.47, 10.666], [-0.462, 5.072, 10.666], [0.0, 0.0, 7.133], [2.312, 0.801, 7.133], [0.462, 2.403, 7.133], [-1.387, 4.004, 7.133], [4.624, 1.602, 7.133], [2.774, 3.204, 7.133], [0.925, 4.805, 7.133], [2.312, 4.538, 7.133], [-1.85, 5.339, 7.133], [-0.462, 1.335, 7.133], [4.161, 2.936, 7.133], [3.699, 0.534, 7.133], [1.85, 2.136, 7.133], [0.0, 3.737, 7.133]]}}], "notes_on_the_results": {"notes": ["the sheet is polar, so its ionisation energy and affinity are those of the side that faces the contact; on the free sheet's far side the vacuum level differs from that side's by −0.74 eV, in r²SCAN", "in the slab's own method the sheet's conduction edge lies at +0.04 eV from the Fermi level, so with 0.1 eV of smearing electrons enter that band and hold the Fermi level there; the electron barrier uses HSE06's edge with its spin–orbit shift, which lies at +0.16 eV from that one"]}, "run_times": ["starting structure from the learned potential PET-MAD (54 atoms): 31 s on 16 vCPUs (Intel Xeon).", "r²SCAN+rVV10 relaxation in our DFT code (54 atoms): 138 s on 16 vCPUs (AMD EPYC).", "r²SCAN+rVV10 single point in our DFT code (54 atoms): 76 s on 16 vCPUs (AMD EPYC).", "r²SCAN+rVV10 single points on the whole and its two parts in our DFT code (54 atoms): 129 s on 16 vCPUs (AMD EPYC)."]}